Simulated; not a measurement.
{"material": "amorphous SiO₂/largely crystalline HfO₂ with an oxide layer of 50% Sr and 50% Ti", "family": "dipole layers between amorphous silica and largely crystalline hafnia", "design": {"dopant": "Sr", "codopant": "Ti", "share": 50}, "added_cations_1e14_per_cm2": {"Sr": 3.63, "Ti": 3.63}, "method": "Learned potentials made this structure. NEP89 quenched the two films, and PET-MAD relaxed them, and then, with every mass set to 25 u, melted the middle of the stack at 5000 K, held it at 3200 K for 4.5 ps, cooled it to 1400 K in 9 ps and then to 100 K, and relaxed it. r²SCAN at 500 eV (PAW, Γ point, dipole correction) then relaxed it for up to 12 steps, towards 0.12 eV/Å. Atoms tagged 0 stayed where the potentials put them, and those tagged 2 moved as one body. The undoped stacks' and crystalline oxides' values were calculated beforehand in the DFT code, with the same PAW files. A threshold shift is the vacuum step of a blank, which is the same stack with a layer of HfO₂, less this stack's.", "check_against_measurements": "This method missed its check: for six elements, differences between mean shifts were 0.32 V off, where 0.25 was allowed and predicting no change gives 0.44. That supports a large change's direction, and not its size. The other quantities are unchecked. Measured with Sr alone, in other stacks: the most negative of five caps of unknown dose (Kirsch et al., Applied Physics Letters, 2008), whose shifts were 0.25 to 0.6 V in size (Sivasubramani et al., VLSI Symposium 2007). Measured with Ti alone, in other stacks: about +0.25 V for 1 nm of its oxide (Maeng et al., Applied Physics Letters 96, 082905, 2010).", "limits": "There is no silicon channel, gate metal or fixed charge, and the layer was put at the interface by hand. The potentials have no explicit long-range electrostatics. PET-MAD's energies favour large dipoles more than r²SCAN's do, so it probably exaggerates differences between layers. The slab's free faces can set its gap. The melt's height is fixed by an assumed volume for each oxide, which the added thickness mostly repeats.", "note": "This is one small glass. Its step scatters from glass to glass by 0.6 to 1.2 V, depending on the layer, so only the mean of many is a prediction. A state's shares are as the DFT code divides it among the atoms, and another division would give other shares.", "zero_of_the_shifts": "The blank only adds HfO₂ to HfO₂, which should shift nothing, yet its vacuum step lies 0.26 ± 0.05 V from that of the stack with no layer, for an unknown cause. So the zero of these shifts is unsure by about that much, and those from the blank were mostly more negative than the measured ones.", "threshold_shift_of_all_cells_V": {"mean": -0.597, "standard_error": 0.075, "cells": 128, "mean_from_the_stack_with_no_layer": -0.332}, "r2SCAN": {"vacuum_step_hafnia_less_silica_eV": -2.654, "slab_gap_eV": 3.189, "highest_filled_state_shares": {"O": 0.94, "Si": 0.04, "Hf": 0.0, "Ti": 0.01, "Sr": 0.0}, "lowest_empty_state_shares": {"O": 0.21, "Si": 0.0, "Hf": 0.07, "Ti": 0.72, "Sr": 0.0}, "threshold_shift_V": 1.364, "largest_force_left_eV_per_angstrom": 0.106, "dopants": {"Sr": {"effective_coordination_number": 5.0, "oxygen_bond_angstrom": 2.506, "share_of_its_oxygens_on_Si": 0.53, "share_of_its_oxygens_on_Hf": 0.41}, "Ti": {"effective_coordination_number": 4.59, "oxygen_bond_angstrom": 1.877, "share_of_its_oxygens_on_Si": 0.44, "share_of_its_oxygens_on_Hf": 0.39}}, "Si_O_Si_bridges": 42, "oxygens_on_one_Si": 12, "O_O_bonds": 0}, "structure_from_the_learned_potentials": {"cell_angstrom": [10.5, 10.5, 29.0], "elements": "O Si O Si O O O Si Si Si Si O O O O O O O Si O O O O O O O O Si Si O O O Si Si Si Si O O O O O Si O Si Si O O Si O O O Si Si Si O O Si O O O O O O O O O O Si Si O O Si O O O Hf Hf O O O O Hf Hf O O Hf O O O Hf Hf O Hf O O O O O O Hf Hf Hf O Hf Hf O O O O O O O O O Hf Hf Hf O O O O Hf Hf O O O Hf O O Hf O Hf Hf O Hf O O O O Hf O O O O Ti Sr O Sr O O Ti O Sr O O Sr O O O Ti O O Ti O", "tags": "00011100100010000111001100100010110000110000111000011111110011111011111012211122112222122111112111222211121111111112222122222211112121212212222211111111111111111111", "positions_angstrom": [[5.39, 8.342, 5.777], [2.246, 3.444, 5.861], [2.34, 6.485, 7.845], [2.39, 8.836, 11.404], [9.058, 5.353, 10.571], [6.028, 9.486, 12.775], [1.194, 2.421, 5.143], [0.856, 8.887, 6.359], [7.747, 4.639, 9.995], [4.861, 2.137, 6.475], [2.404, 6.354, 6.216], [0.125, 1.775, 7.468], [8.162, 10.377, 10.728], [1.341, 10.381, 5.922], [5.27, 7.155, 8.092], [6.27, 3.005, 6.487], [5.158, 4.375, 8.336], [3.087, 3.645, 9.96], [1.476, 1.233, 11.198], [5.878, 6.965, 12.518], [3.773, 2.955, 5.568], [7.704, 4.504, 8.371], [4.823, 0.602, 14.495], [6.485, 5.562, 10.444], [3.962, 6.274, 5.847], [1.108, 8.76, 7.957], [2.536, 8.044, 10.008], [6.443, 4.4, 7.34], [5.823, 9.786, 6.391], [7.312, 9.922, 5.802], [7.442, 0.003, 14.625], [1.628, 7.661, 5.621], [5.966, 5.726, 16.481], [6.358, 2.8, 11.61], [0.986, 2.712, 8.448], [5.941, 8.342, 8.948], [6.418, 5.698, 6.348], [5.719, 9.681, 8.019], [2.456, 10.438, 11.208], [1.055, 8.39, 12.135], [4.353, 1.982, 8.026], [0.433, 1.247, 5.965], [5.031, 0.62, 5.917], [8.786, 10.09, 6.354], [9.575, 9.889, 11.521], [5.287, 8.511, 10.394], [3.648, 8.489, 12.41], [1.553, 7.498, 8.858], [9.752, 8.802, 6.091], [9.444, 0.815, 5.503], [1.853, 4.984, 5.526], [5.518, 5.524, 11.748], [0.088, 5.182, 10.103], [5.19, 8.375, 11.979], [0.029, 0.692, 11.853], [2.038, 2.413, 12.138], [6.186, 0.377, 13.698], [5.284, 2.524, 10.437], [0.121, 3.906, 9.096], [8.699, 10.322, 7.97], [7.563, 8.252, 9.134], [9.675, 6.972, 14.856], [5.936, 4.134, 12.519], [0.359, 6.589, 9.39], [1.313, 1.669, 9.654], [2.088, 3.343, 7.46], [1.063, 4.999, 11.385], [8.575, 9.516, 9.368], [4.408, 3.159, 9.186], [7.698, 3.209, 10.789], [9.052, 4.022, 16.201], [5.295, 6.881, 6.491], [6.063, 9.271, 18.173], [7.749, 0.585, 23.853], [7.42, 9.335, 22.039], [4.665, 5.938, 19.776], [7.355, 0.344, 18.362], [0.817, 9.46, 14.834], [10.189, 0.59, 23.802], [4.892, 9.341, 21.843], [3.61, 0.649, 19.776], [1.83, 4.07, 18.126], [1.058, 4.085, 22.328], [2.498, 4.083, 23.855], [4.939, 7.589, 23.801], [8.894, 5.835, 23.428], [8.498, 3.296, 18.987], [7.748, 4.085, 23.857], [2.171, 2.335, 22.04], [10.028, 2.247, 19.755], [7.323, 7.603, 18.567], [3.37, 2.868, 18.519], [9.365, 5.892, 16.488], [6.134, 0.526, 20.164], [2.498, 0.584, 23.854], [2.724, 7.122, 16.597], [8.593, 9.127, 18.033], [0.444, 5.947, 17.89], [7.421, 2.336, 22.041], [3.643, 5.834, 23.429], [3.644, 9.333, 23.428], [6.308, 4.086, 22.329], [0.783, 7.511, 20.111], [9.955, 5.987, 19.749], [9.98, 9.334, 19.667], [2.17, 9.335, 22.04], [0.553, 4.153, 20.079], [6.077, 7.552, 20.194], [8.448, 5.888, 18.357], [0.878, 9.342, 18.218], [3.361, 9.34, 18.045], [5.631, 4.138, 20.151], [0.801, 0.564, 20.195], [2.886, 5.548, 18.989], [4.935, 2.271, 19.639], [1.057, 0.585, 22.329], [8.894, 2.335, 23.43], [10.189, 4.09, 23.798], [10.143, 2.342, 21.844], [8.755, 7.658, 20.074], [7.749, 7.585, 23.854], [1.058, 7.585, 22.326], [8.894, 9.335, 23.429], [2.498, 7.583, 23.852], [10.142, 9.344, 21.842], [10.142, 5.844, 21.843], [4.656, 9.397, 19.669], [0.739, 2.276, 18.174], [8.376, 1.448, 16.942], [2.188, 7.637, 18.371], [2.171, 5.833, 22.04], [2.142, 0.58, 18.298], [6.308, 7.585, 22.328], [8.808, 0.563, 19.737], [6.307, 0.584, 22.328], [5.607, 6.292, 17.998], [7.421, 5.834, 22.042], [10.189, 7.59, 23.799], [3.558, 7.71, 19.942], [3.643, 2.334, 23.43], [4.893, 2.34, 21.846], [4.938, 4.089, 23.801], [4.939, 0.586, 23.8], [4.892, 5.843, 21.844], [7.783, 3.128, 17.324], [9.69, 0.742, 14.827], [2.261, 4.418, 16.247], [3.217, 9.375, 15.401], [2.537, 0.966, 16.462], [6.32, 4.153, 16.553], [2.926, 5.766, 15.085], [6.166, 2.015, 18.056], [7.536, 8.041, 14.17], [3.044, 4.468, 13.701], [9.286, 9.1, 12.908], [3.965, 2.639, 15.419], [6.541, 1.61, 12.67], [3.964, 5.551, 11.463], [1.91, 6.962, 14.2], [2.634, 4.211, 11.79], [4.838, 5.997, 15.375], [9.994, 9.094, 10.112], [0.45, 8.061, 13.863], [7.33, 6.68, 16.26]]}, "structure_after_r2SCAN": {"cell_angstrom": [10.5, 10.5, 29.0], "elements": "O Si O Si O O O Si Si Si Si O O O O O O O Si O O O O O O O O Si Si O O O Si Si Si Si O O O O O Si O Si Si O O Si O O O Si Si Si O O Si O O O O O O O O O O Si Si O O Si O O O Hf Hf O O O O Hf Hf O O Hf O O O Hf Hf O Hf O O O O O O Hf Hf Hf O Hf Hf O O O O O O O O O Hf Hf Hf O O O O Hf Hf O O O Hf O O Hf O Hf Hf O Hf O O O O Hf O O O O Ti Sr O Sr O O Ti O Sr O O Sr O O O Ti O O Ti O", "tags": "00011100100010000111001100100010110000110000111000011111110011111011111012211122112222122111112111222211121111111112222122222211112121212212222211111111111111111111", "positions_angstrom": [[5.39, 8.342, 5.777], [2.246, 3.444, 5.861], [2.34, 6.485, 7.845], [2.379, 8.862, 11.358], [9.048, 5.363, 10.568], [5.955, 9.543, 12.681], [1.194, 2.421, 5.143], [0.856, 8.887, 6.359], [7.74, 4.651, 9.988], [4.861, 2.137, 6.475], [2.404, 6.354, 6.216], [0.125, 1.775, 7.468], [8.178, 10.474, 10.693], [1.341, 10.381, 5.922], [5.27, 7.155, 8.092], [6.27, 3.005, 6.487], [5.158, 4.375, 8.336], [3.073, 3.659, 9.911], [1.535, 1.254, 11.172], [5.828, 6.999, 12.463], [3.773, 2.955, 5.568], [7.704, 4.504, 8.371], [4.745, 0.624, 14.414], [6.486, 5.587, 10.432], [3.962, 6.274, 5.847], [1.108, 8.76, 7.957], [2.548, 8.032, 9.997], [6.443, 4.4, 7.34], [5.823, 9.786, 6.391], [7.312, 9.922, 5.802], [7.344, -0.048, 14.592], [1.628, 7.661, 5.621], [5.766, 5.772, 16.165], [6.331, 2.825, 11.604], [0.986, 2.712, 8.448], [5.941, 8.342, 8.948], [6.418, 5.698, 6.348], [5.719, 9.681, 8.019], [2.509, 10.456, 11.16], [0.993, 8.501, 12.032], [4.353, 1.982, 8.026], [0.433, 1.247, 5.965], [5.031, 0.62, 5.917], [8.786, 10.09, 6.354], [9.598, 9.971, 11.456], [5.217, 8.527, 10.357], [3.593, 8.492, 12.409], [1.553, 7.498, 8.858], [9.752, 8.802, 6.091], [9.444, 0.815, 5.503], [1.853, 4.984, 5.526], [5.482, 5.55, 11.703], [0.075, 5.185, 10.091], [5.126, 8.397, 11.933], [0.075, 0.746, 11.809], [2.127, 2.405, 12.121], [6.122, 0.394, 13.651], [5.255, 2.532, 10.439], [0.121, 3.906, 9.096], [8.699, 10.322, 7.97], [7.55, 8.272, 9.194], [9.553, 6.993, 14.651], [5.88, 4.163, 12.49], [0.353, 6.6, 9.395], [1.353, 1.676, 9.635], [2.088, 3.343, 7.46], [1.033, 4.989, 11.379], [8.554, 9.55, 9.367], [4.408, 3.161, 9.166], [7.676, 3.232, 10.797], [8.83, 4.033, 15.915], [5.295, 6.881, 6.491], [5.783, 9.281, 17.828], [7.413, 0.617, 23.534], [7.085, 9.367, 21.721], [4.403, 5.962, 19.454], [7.075, 0.366, 17.997], [0.742, 9.424, 14.759], [9.854, 0.622, 23.484], [4.556, 9.374, 21.525], [3.345, 0.688, 19.456], [1.573, 4.099, 17.842], [0.722, 4.117, 22.01], [2.162, 4.116, 23.536], [4.603, 7.622, 23.483], [8.558, 5.867, 23.11], [8.215, 3.342, 18.689], [7.413, 4.117, 23.539], [1.835, 2.367, 21.722], [9.733, 2.279, 19.429], [7.064, 7.626, 18.258], [3.126, 2.911, 18.213], [9.143, 5.888, 16.218], [5.855, 0.544, 19.832], [2.163, 0.616, 23.536], [2.532, 7.112, 16.378], [8.327, 9.15, 17.713], [0.206, 5.967, 17.614], [7.085, 2.368, 21.723], [3.307, 5.866, 23.111], [3.308, 9.366, 23.11], [5.972, 4.119, 22.011], [0.491, 7.549, 19.816], [9.682, 6.014, 19.448], [9.685, 9.372, 19.343], [1.835, 9.367, 21.722], [0.258, 4.175, 19.785], [5.795, 7.586, 19.878], [8.2, 5.908, 18.069], [0.594, 9.37, 17.917], [3.078, 9.365, 17.76], [5.36, 4.162, 19.856], [0.496, 0.596, 19.887], [2.615, 5.562, 18.74], [4.677, 2.302, 19.307], [0.721, 0.617, 22.011], [8.559, 2.368, 23.112], [9.854, 4.122, 23.48], [9.808, 2.374, 21.526], [8.471, 7.696, 19.765], [7.413, 7.617, 23.536], [0.722, 7.617, 22.008], [8.558, 9.367, 23.11], [2.162, 7.616, 23.534], [9.806, 9.376, 21.524], [9.806, 5.876, 21.525], [4.387, 9.423, 19.344], [0.474, 2.305, 17.872], [8.166, 1.498, 16.67], [1.912, 7.656, 18.1], [1.835, 5.866, 21.722], [1.864, 0.605, 17.997], [5.972, 7.617, 22.01], [8.514, 0.6, 19.386], [5.972, 0.617, 22.01], [5.384, 6.284, 17.694], [7.085, 5.866, 21.724], [9.854, 7.622, 23.481], [3.294, 7.735, 19.637], [3.308, 2.366, 23.112], [4.557, 2.373, 21.528], [4.603, 4.121, 23.483], [4.603, 0.619, 23.482], [4.556, 5.876, 21.526], [7.535, 3.162, 17.007], [9.628, 0.748, 14.677], [2.019, 4.427, 15.991], [3.153, 9.376, 15.201], [2.288, 0.982, 16.179], [6.075, 4.19, 16.196], [2.761, 5.787, 14.872], [5.89, 2.041, 17.714], [7.494, 8.092, 13.974], [3.024, 4.46, 13.573], [9.264, 9.232, 12.859], [3.768, 2.654, 15.192], [6.532, 1.652, 12.681], [3.94, 5.592, 11.38], [1.764, 6.917, 13.941], [2.635, 4.223, 11.701], [4.654, 6.158, 15.09], [9.976, 9.122, 10.084], [0.341, 8.094, 13.728], [7.141, 6.704, 15.977]]}, "run_times": ["melt and quench of 2 cells with the learned potential PET-MAD, 64 runs (164 atoms): 2,207 to 5,026 s each on 4 vCPUs (AMD EPYC, Intel Xeon).", "r²SCAN relaxation, 128 runs (164 atoms): 118 to 1,129 s each on 16 vCPUs (AMD EPYC, Intel Xeon).", "HSE06 single point, 4 runs (164 atoms): 443 to 894 s each on 16 vCPUs (AMD EPYC, Intel Xeon)."]}